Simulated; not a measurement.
{"formula": "OsP2", "space_group": "Pnnm", "property": "the band gap in LAK, TASK, mTASK or HLE17, semilocal stand-ins for a hybrid", "method": {"name": "a meta-GGA made for gaps, starting from the crystal as relaxed in r²SCAN", "program": "VASP 6.6.1", "settings": {"functional": "mTASK"}, "run_in": "mTASK", "in_general": "Each meta-GGA is self-consistent on the ground state's structure and magnetic order, without spin–orbit coupling. In our tests against measured gaps, mean errors for s–p semiconductors and wide-gap insulators were: TASK +0.1 and −0.5 eV, mTASK +0.4 and +0.5, LAK −0.2 and −2.4, HLE17 −0.3 and −1.7, and r²SCAN −0.6 and −2.5. All were low for oxides with empty d shells, and TASK averaged −0.7 in oxides and fluorides. VASP gives the levels, and our own scripts find the band edges. Any check in GPAW calls Libxc through a wrapper of our own for LAK and HLE17, and makes some of its PAW files afresh."}, "values": {"band_gap_in_mTASK_in_eV": 1.08, "excess_of_the_least_direct_gap_over_the_band_gap_in_mTASK_in_eV": 0.31}, "structure": {"cell": {"a": 5.101, "b": 5.909, "c": 2.943}, "sites": [["Os", "2a", 0, 0, 0], ["P", "4g", 0.1633, 0.3729, 0]], "relaxed_in": "r²SCAN", "starting_structure": "a measured one from the Crystallography Open Database"}, "notes_on_the_results": {"notes": ["Band gap in mTASK, by VASP, on the structure that r²SCAN gave: 1.08 eV, indirect, from a point near k = (0, 0.37, 0.18) to a point near k = (0, 0, 0.14). The least direct gap is 1.39 eV, at a point near k = (0, 0, 0.04). Here k is in the reciprocal axes of the conventional cell.", "Band gap in r²SCAN itself, by our DFT code in the ground state: 0.90 eV, indirect, from a point near k = (0, 0.37, 0.19) to a point near k = (0, 0, 0.15)."]}, "run_times": {"this_calculation": ["VASP, mTASK ground state and band-edge search (6 atoms, 192 k-points): 1.8 min on 16 vCPUs (Intel Xeon)."]}}